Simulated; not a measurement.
{"formula": "SeO2", "space_group": "P2_12_12_1", "property": "spin–orbit splittings at the band edges", "method": {"name": "r²SCAN with spin–orbit coupling", "program": "dft", "known_error": "In our tests on 11 semiconductors with no atom heavier than tellurium, r²SCAN's split-off energies were typically 5% under the measured ones (in Carrier and Wei, arXiv:cond-mat/0403409), while its gaps are usually too narrow, and its spin splittings have had only one test against measurement (Sakano et al., arXiv:1205.3005)."}, "notes": ["The bands, and so the gap, were made self-consistent with spin–orbit coupling, with no atom moved.", "Coordinates of k are in the reciprocal axes of the conventional cell.", "The remaining notes are on the crystal's structure and ground state.", "The gap in r²SCAN+rVV10 is typically 20 to 30% too narrow, by our tests."], "caution": "The crystal's structure or ground state is in some doubt; see the notes after the results.", "values": {"r²SCAN_gap_without_the_coupling_eV": 3.82, "r²SCAN_gap_with_the_coupling_eV": 3.77, "valence_top_at": "near k = (0.21, 0, 0)", "conduction_bottom_at": "near k = (0, 0.29, 0)", "valence_spin_splitting_meV": 13, "conduction_spin_splitting_meV": 82}, "structure": {"cell": {"a": 4.285, "b": 4.993, "c": 8.026}, "sites": [["Se", "4a", 0.1718, 0.0676, 0.4024], ["O", "4a", 0.1959, 0.1971, 0.2174], ["O", "4a", 0.2203, 0.6386, 0.0334]], "relaxed_in": "r²SCAN+rVV10", "starting_structure": "a calculated one from the Alexandria database"}, "ground_state": {"method": "r²SCAN+rVV10", "program": "dft", "energy_above_hull_meV_per_atom": 20, "magnetic_order": "none"}, "notes_on_the_results": {"notes": ["Without the coupling, neither edge is a threefold level that lies clear of the other bands, so no split-off energy is given.", "Spins at the valence edge: the band's two branches lie 13 meV apart, with their spins along [1 0 0]. The edge is a valley away from the k-points at which time reversal makes them meet, so it has no linear coefficient.", "Spins at the conduction edge: the band's two branches lie 82 meV apart, with their spins along [0 1 0]. The edge is a valley away from the k-points at which time reversal makes them meet, so it has no linear coefficient. Of such points the band comes nearest to the edge at the zone-boundary point k = (0, 0, 0.5), 50 meV higher, near which its branches part by 2αk, with α of 0.61 eV Å along [0 0 1] and next to nothing across it.", "The remaining notes are on the crystal's structure and ground state.", "The crystal lies 20 meV per atom above another structure of this formula, a measured one (COD 9008418) in space group P4_2/mbc."]}, "run_times": {"this_property": ["r²SCAN single point, 2 runs (12 atoms): 10 s (72 k-points) and 19 s (224 k-points) on 4 vCPUs (AMD EPYC).", "r²SCAN single point with band energies, 4 runs (12 atoms, 72 k-points): from 9 s (bands at 10 k-points) to 33 s (bands at 89 k-points) on 4 vCPUs (AMD EPYC), summing to 75 s.", "r²SCAN+SOC single point with band energies (12 atoms, 72 k-points, with a search for the band edges over many further k-points): 34 s on 16 vCPUs (AMD EPYC).", "Together these used 16 vCPU-minutes."]}}